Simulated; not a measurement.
{"step": "Al(CH3)3F* → Al(CH3)2F* + CH3*", "face": "Pt(111)", "about": "Part of a network of reactions for the thermal atomic layer deposition of Pt on itself. The slab was cut from the crystal at rev-vdW-DF2's lattice (a = 3.954 Å), and is 6.8 Å thick, with its lowest 50% of atoms held. In rev-vdW-DF2's tests of this slab with Cl, CO and an adatom, a finer k-mesh than the energies' moved an energy of adsorption by up to 0.02 eV (1.5%), a wider cell (where the site was the same) by 0.03 eV (1.7%), and more held layers by 0.04 eV (2.7%), where the percentages are of those energies' mean size.", "method": "Plane-wave PAW DFT in our DFT code. rev-vdW-DF2 made the structures and vibrations, from starts that learned potentials proposed, and r²SCAN+rVV10, optB88-vdW and RPBE are single points on those structures. optB88-vdW is close kin to rev-vdW-DF2, so their agreement shows little, and RPBE has no dispersion, so it binds large fragments too weakly. A star marks what is adsorbed. Each fragment is alone in its cell on a clean face, where a film that grows is crowded and rough. Energies are electronic, with no zero-point energy unless they say so. The slab is Pt76, with its lowest 38 atoms held, in a cell of 1.29 nm² by 22.5 Å, with a dipole correction. Its k-mesh is 2×2 shifted for structures and 3×3 shifted for energies, which are extrapolated from a Gaussian smearing of 0.2 eV. Each energy had a search for lower electronic states. rev-vdW-DF2's also tested for a magnet, and the other methods have spin only where it found one. Wavenumbers are with the slab held still, so by the reduced mass the stretch of a bond to one of its atoms is too low, by up to about half where that atom is much the lighter. Reactants and products are each at their lowest found, and apart, from runs that aren't among those timed here. Atoms count as bonded within 1.22 times the sum of their covalent radii plus 0.1 Å, and hollows of different stacking aren't told apart.", "search": "The learned potential PET-MAD began 18 scans and 40 guesses with the bonds half made, and refined the lowest, which it also tried at 24 other places. Another learned potential climbed from 32 copies of the lowest tops. DFT tried 3 of the lowest paths, and a lower one may exist. Moves between sites and conformers are taken to be faster than the step. One calculator jumped between all these structures, which is the likely cause of any warning on its trajectory's energy.", "known_errors": ["Against 15 barriers of small molecules on Ru, Rh, Ir and NiAl, derived from measurements (three are those of functionals that match molecular beams, one of them RPBE), the mean absolute error was 0.41 eV (46% of the mean size) in rev-vdW-DF2, 0.50 (55%) in r²SCAN+rVV10, 0.35 (39%) in optB88-vdW and 0.16 (18%) in RPBE. On average rev-vdW-DF2 put the 7 from the gas 0.56 eV (77%) too low, the 5 splittings on the surface 0.29 eV (31%) too low and the 3 recombinations 0.28 eV (22%) too high. In rev-vdW-DF2, 29 differences between them of over 0.2 eV (0.87 on average) were 58% off, and 86% had the right sign. So rev-vdW-DF2 missed our pass mark (0.2 eV and 25%, with differences under 50% off and 85% right in sign). RPBE met it. Trends between faces are barely tested. No measured case had a halogen, a precursor or a large ligand, or was on Mo or a silicide.", "In all 26 whole reactions that were checked against tabulated enthalpies (of metal halides, carbonyls and RuO₄), all four methods put the way from the gaseous precursor to the film too far uphill, by a mean 1.6 to 1.9 eV a molecule (47% to 57% of the mean size). Their spread doesn't show this error, and how it's shared among the steps is unknown.", "A random 162 steps were searched again on PET-MAD alone, about three times as hard and from another seed. In rev-vdW-DF2 its top was over 0.1 eV lower (about 14% of a typical barrier) in 24, and that much higher in 11. Only 10 of the lower ones were converged saddles that lead to the products, and those were at most 0.5 eV lower.", "As a test of the program alone, VASP made r²SCAN+rVV10 single points on the same structures for 1099 steps of smaller fragments without spin. Its barriers differed from our DFT code's by a mean 0.004 eV (0.6% of their mean size), and by at most 0.03."], "outcome": "The top is a saddle that was converged on DFT's forces, with a negative curvature along its mode. DFT relaxations from its two sides gave the structures before and after it. Those could stop at 0.05 eV/Å, so either may be a shelf and no true minimum.", "top_above_the_reactants_eV": {"rev-vdW-DF2": 0.15, "r²SCAN+rVV10": 0.16, "optB88-vdW": 0.16, "RPBE": 0.19, "range": "0.04 eV, 24% of their mean size (0.01 eV without RPBE)"}, "reaction_energy_eV": {"rev-vdW-DF2": -0.65, "r²SCAN+rVV10": -0.6, "optB88-vdW": -0.67, "RPBE": -0.76, "range": "0.16 eV, 24% of their mean size (0.07 eV without RPBE)", "signs": "agree"}, "rates": {"about": "By transition-state theory, at kT/h over the highest in free energy of the top and the two sides, with no tunnelling, diffusion or count of equivalent paths. Where two fragments meet, a constant is per site, and is to be multiplied by both coverages. The adsorbate's atoms vibrate harmonically on a rigid slab, with imaginary modes and those under 50 cm⁻¹ raised to that, which understates the entropy of what is loosely bound.", "°C": [200, 300, 400], "forward": {"rev-vdW-DF2_zero_point_change_to_the_top_eV": -0.02, "rev-vdW-DF2_prefactor_over_the_top_at_300_°C_per_s": "2.7e+12", "log10_rate_constant_per_s": {"rev-vdW-DF2": [11.0, 11.3, 11.5], "r²SCAN+rVV10": [11.0, 11.2, 11.4], "optB88-vdW": [11.0, 11.2, 11.4], "RPBE": [10.6, 10.9, 11.2], "range": [0.4, 0.4, 0.3], "range_without_RPBE": [0.0, 0.1, 0.1]}}, "backward": {"rev-vdW-DF2_zero_point_change_to_the_top_eV": 0.0, "rev-vdW-DF2_prefactor_over_the_top_at_300_°C_per_s": "3.7e+11", "log10_rate_constant_per_s": {"rev-vdW-DF2": [3.0, 4.5, 5.5], "r²SCAN+rVV10": [3.5, 4.9, 5.9], "optB88-vdW": [2.8, 4.3, 5.4], "RPBE": [1.4, 3.2, 4.4], "range": [2.1, 1.7, 1.5], "range_without_RPBE": [0.7, 0.6, 0.5]}}}, "in_rev-vdW-DF2": {"apart": {"Al(CH3)3F*": "Al to 3 Pt; C to 1 Pt (×3)", "Al(CH3)2F*": "Al to 3 Pt; C to 1 Pt (×2)", "CH3*": "C to 1 Pt"}, "along_the_path": {"before": {"eV_against_the_top_on_the_structures_mesh": -0.15, "parting_Al1–C10_Å": 2.52, "bonded": "Al to 3 Pt; C to 1 Pt (×3)"}, "top": {"eV_against_the_top_on_the_structures_mesh": 0.0, "parting_Al1–C10_Å": 2.9, "bonded": "Al to 4 Pt; C to 1 Pt (×3)"}, "after": {"eV_against_the_top_on_the_structures_mesh": -0.62, "parting_Al1–C10_Å": 4.19, "bonded": "Al to 3 Pt; C to 1 Pt (×3)"}}, "at_the_top": {"bonds_to_the_slab_Å": {"Al1–Pt(s)": [2.35, 2.35, 2.79, 3.01], "C2–Pt(s)": [2.14], "C6–Pt(s)": [2.14], "C10–Pt(s)": [2.09]}, "own_bonds_Å": {"Al1–F14": 1.66}, "bader_charge_e": 1.22, "bader_charges_e": {"Al1": 2.25, "C2": -0.16, "C6": -0.17, "C10": -0.12, "F14": -0.86}, "work_function_eV": {"clean": 5.95, "with_it": 5.42}, "d_band_centre_of_the_bonded_atoms_when_clean_eV": -2.18, "largest_move_of_a_slab_atom_Å": 0.41, "wavenumbers_cm-1": "94i 80 89 107 110 122 137 170 184 188 196 252 262 304 440 444 482 762 765 767 771 787 787 820 1190 1214 1221 1369 1371 1381 1383 1388 1414 2831 2841 2929 2970 2971 3007 3023 3041 3043", "structure_Å": "Al1 0.00 0.00 1.90; C2 2.14 1.44 2.21; H3 2.45 0.54 2.76; H4 1.42 2.03 2.79; H5 3.05 2.07 2.10; C6 -1.95 -1.66 2.23; H7 -2.32 -0.81 2.81; H8 -2.81 -2.36 2.12; H9 -1.17 -2.21 2.77; C10 -1.71 2.29 2.38; H11 -2.27 1.47 2.86; H12 -2.31 3.21 2.44; H13 -0.76 2.47 2.90; F14 0.07 -0.08 3.56; Pt(s) 1.44 -1.94 0.10; Pt(s) 1.40 0.96 0.27; Pt(s) -1.31 -1.08 0.27; Pt(s) -1.39 1.86 0.36"}}, "run_times": ["a search for a fragment's poses with the learned potential PET-MAD (90 atoms): 979 s on 16 vCPUs (Intel Xeon).", "a search for a step's saddles with the learned potential PET-MAD (90 atoms): 1,718 s on 16 vCPUs (Intel Xeon).", "rev-vdW-DF2 search for a saddle and its ends in our DFT code, with the learned potential PET-MAD choosing the steps, 4 runs (90 atoms): 339 to 1,636 s each on 16 vCPUs (AMD EPYC, Intel Xeon).", "rev-vdW-DF2 relaxation of a slab in our DFT code (76 atoms): 85 s on 16 vCPUs (Intel Xeon).", "rev-vdW-DF2 single point on a slab in our DFT code, with a search for lower electronic states, 3 runs (76 to 90 atoms): 46 to 559 s each on 16 vCPUs (AMD EPYC, Intel Xeon).", "r²SCAN+rVV10 single point on a slab in our DFT code, with a search for lower electronic states, 2 runs (76 to 90 atoms): 208 to 787 s each on 16 vCPUs (AMD EPYC, Intel Xeon).", "optB88-vdW single point on a slab in our DFT code, with a search for lower electronic states, 2 runs (76 to 90 atoms): 71 to 394 s each on 16 vCPUs (AMD EPYC, Intel Xeon).", "RPBE single point on a slab in our DFT code, with a search for lower electronic states, 2 runs (76 to 90 atoms): 78 to 108 s each on 16 vCPUs (AMD EPYC, Intel Xeon).", "searches for saddles and their ends with a learned potential, and not DFT (90 atoms): 21 s on one shared H100.", "rev-vdW-DF2 force constants of an adsorbate by finite differences in our DFT code, 3 runs (90 atoms): 823 to 1,121 s each on 16 vCPUs (Intel Xeon)."]}